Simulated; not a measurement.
{"formula": "ZrAu2", "space_group": "I4/mmm", "property": "a calculation that gave no result", "of": {"calculation": "magnetocrystalline anisotropy", "settings": {"functional": "r2SCAN", "self-consistent": false}}, "method": {"name": "magnetocrystalline anisotropy, for the crystal as relaxed in r²SCAN", "program": "dft"}, "caution": "The crystal's structure or ground state is in some doubt; see the notes after the results.", "structure": {"cell": {"a": 3.573, "c": 8.82}, "sites": [["Zr", "2a", 0, 0, 0], ["Au", "4e", 0, 0, 0.3317]], "relaxed_in": "r²SCAN", "starting_structure": "a calculated one from the Materials Project"}, "ground_state": {"method": "r²SCAN", "program": "dft", "energy_above_hull_meV_per_atom": 0, "magnetic_order": "antiferromagnetic", "kind_of_order_is_decided_in_this_method": false}, "notes_on_the_results": {"notes": ["The anisotropy is not settled, since the spins' response to spin–orbit coupling could not be solved.", "The remaining notes are on the crystal's structure and ground state.", "The magnetic order is undecided, since the lowest states are too close to rank with confidence. DFT often gives a metal weak moments that the real one lacks, so this one's may not be real."]}, "run_times": {"this_calculation": ["r²SCAN single point with force-theorem magnetic anisotropy, stopped by an error (6 atoms, 432 k-points, spin-polarised): 33 s on 16 vCPUs (AMD EPYC)."]}}